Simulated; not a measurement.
{"formula": "AgMnF4", "space_group": "P2_1/c", "property": "phonon spectrum", "method": {"name": "harmonic phonons by finite displacements in r²SCAN+U", "program": "The DFT code for the forces and phonopy 4.13 for the interpolation, with our own scripts for the force constants and sums", "known_error": "In our tests of r²SCAN on magnetic insulators, mostly with a U, the highest optical frequency at Γ, without any longitudinal shift, was typically 1% from the measured one and at worst 35% (17 crystals), and the entropy, which lacks the spins' part, up to 22% too low (4)."}, "notes": ["The force constants are from frozen waves at 8 distinct wavevectors, on a superlattice that is at least 10 Å across.", "The LO–TO splitting is from Born charges and ε∞ found by perturbation theory with PBEsol+U, on the crystal as relaxed in PBEsol+U, with a U of 3.9 eV on Mn, so the longitudinal modes and the highest frequency are less sure than the rest.", "The optical frequencies at Γ are without the shift of the longitudinal modes.", "The sums over the modes are given whether or not the crystal survives to each temperature, and leave out anharmonicity, thermal expansion and the spins' part.", "An instability between the calculated wavevectors could be missed, as could a weak one to a uniform strain.", "The Debye temperature is that of a Debye spectrum with the same mean frequency, and can lie far from the usual one, which rests on the sound waves.", "The dispersion's lines are in the reciprocal axes of the conventional cell, and run from Γ up to the wave that doubles the primitive cell. A point with * is interpolated, which is least sure for the lowest branches, and can make a real mode imaginary. At ζ = 0 the longitudinal modes have their shift for that direction.", "Wavevectors q are in the reciprocal axes of the conventional cell.", "The remaining notes are on the crystal's structure and ground state.", "In our tests on five chlorides and bromides, the gap in r²SCAN with a U was up to 1.5 eV too narrow. We have tested no fluoride, whose gap may be several eV too narrow.", "r²SCAN+U can choose the wrong magnetic order, or give one to a crystal that really has none."], "caution": "The crystal's structure or ground state is in some doubt; see the notes after the results.", "structure": {"cell": {"a": 5.61, "b": 5.257, "c": 5.319, "beta": 95.07}, "sites": [["Ag", "2a", 0, 0, 0], ["Mn", "2d", 0.5, 0, 0.5], ["F", "4e", 0.2012, 0.1307, 0.4064], ["F", "4e", 0.3809, 0.8303, 0.7744]], "relaxed_in": "r²SCAN+U (U = 1.7 eV on Mn)", "starting_structure": "a calculated one, made by putting other elements into a structure from the Materials Project or the Crystallography Open Database and relaxing it with the learned potential PET-OMat"}, "values": {"has_imaginary_modes": false, "highest_frequency_cm-1": 655, "optical_frequencies_at_gamma_cm-1": [34, 46, 66, 70, 95, 97, 128, 135, 137, 137, 172, 177, 183, 188, 202, 210, 241, 255, 257, 269, 274, 286, 287, 302, 305, 370, 412, 496, 516, 527, 531, 577, 591], "highest_longitudinal_frequency_at_gamma_cm-1": 640, "frequencies_at_zone_boundary_cm-1": {"q = (1/2, 1/2, 1/2)": [27, 27, 44, 44, 74, 74, 98, 98, 109, 109, 137, 137, 148, 148, 173, 173, 201, 201, 223, 223, 247, 247, 286, 286, 288, 288, 307, 307, 413, 413, 504, 504, 536, 536, 595, 595], "q = (0, 1/2, 1/2)": [32, 32, 57, 57, 80, 80, 104, 104, 104, 104, 136, 136, 158, 158, 160, 160, 209, 209, 230, 230, 238, 238, 277, 277, 289, 289, 305, 305, 411, 411, 512, 512, 535, 535, 590, 590], "q = (1/2, 0, 0)": [32, 39, 54, 60, 68, 71, 79, 90, 107, 120, 128, 131, 142, 153, 184, 191, 198, 203, 219, 235, 245, 255, 263, 274, 283, 292, 301, 302, 376, 420, 504, 521, 529, 531, 569, 655], "q = (0, 1/2, 0)": [34, 34, 52, 52, 84, 84, 95, 95, 109, 109, 144, 144, 151, 151, 181, 181, 199, 199, 220, 220, 257, 257, 282, 282, 292, 292, 298, 298, 403, 403, 492, 492, 554, 554, 592, 592], "q = (1/2, 1/2, 0)": [34, 34, 63, 63, 74, 74, 81, 81, 109, 109, 140, 140, 162, 162, 178, 178, 205, 205, 218, 218, 261, 261, 273, 273, 293, 293, 297, 297, 410, 410, 482, 482, 554, 554, 602, 602], "q = (1/2, 0, 1/2)": [36, 36, 50, 50, 83, 83, 97, 97, 114, 114, 126, 126, 150, 150, 188, 188, 198, 198, 233, 233, 251, 251, 280, 280, 281, 281, 296, 296, 406, 406, 491, 491, 559, 559, 601, 601], "q = (0, 0, 1/2)": [36, 36, 48, 48, 76, 76, 93, 93, 121, 121, 127, 127, 158, 158, 180, 180, 203, 203, 226, 226, 252, 252, 280, 280, 295, 295, 297, 297, 400, 400, 492, 492, 562, 562, 594, 594]}, "dispersion_cm-1": {"(ζ, 0, 0)": {"ζ = 0": [0, 0, 0, 34, 59, 66, 73, 95, 97, 135, 137, 137, 140, 173, 177, 183, 188, 205, 210, 241, 257, 257, 270, 274, 286, 287, 302, 306, 370, 412, 496, 516, 531, 532, 577, 639], "ζ = 1/4*": [27, 30, 41, 50, 59, 75, 76, 93, 96, 120, 128, 137, 147, 161, 184, 187, 199, 204, 207, 237, 256, 257, 263, 275, 283, 290, 302, 303, 373, 417, 499, 518, 531, 531, 573, 647], "ζ = 1/2": [32, 39, 54, 60, 68, 71, 79, 90, 107, 120, 128, 131, 142, 153, 184, 191, 198, 203, 219, 235, 245, 255, 263, 274, 283, 292, 301, 302, 376, 420, 504, 521, 529, 531, 569, 655]}, "(0, ζ, 0)": {"ζ = 0": [0, 0, 0, 40, 46, 66, 70, 95, 100, 128, 135, 137, 137, 172, 177, 183, 188, 202, 222, 255, 257, 264, 269, 274, 286, 287, 305, 312, 370, 412, 496, 516, 527, 542, 591, 599], "ζ = 1/4*": [27, 37, 39, 59, 60, 71, 82, 88, 111, 113, 130, 143, 144, 172, 182, 183, 193, 194, 217, 244, 258, 265, 274, 277, 286, 286, 303, 307, 383, 412, 494, 500, 545, 548, 590, 596], "ζ = 1/2": [34, 34, 52, 52, 84, 84, 95, 95, 109, 109, 144, 144, 151, 151, 181, 181, 199, 199, 220, 220, 257, 257, 282, 282, 292, 292, 298, 298, 403, 403, 492, 492, 554, 554, 592, 592]}, "(0, 0, ζ)": {"ζ = 0": [0, 0, 0, 34, 47, 66, 83, 95, 97, 129, 135, 137, 137, 172, 177, 183, 188, 210, 214, 241, 257, 261, 274, 286, 287, 291, 302, 311, 370, 412, 496, 516, 531, 564, 577, 609], "ζ = 1/4*": [26, 29, 44, 52, 61, 63, 85, 98, 105, 109, 133, 137, 157, 173, 175, 181, 190, 206, 216, 243, 250, 257, 274, 285, 288, 293, 298, 307, 380, 411, 493, 502, 548, 565, 581, 606], "ζ = 1/2": [36, 36, 48, 48, 76, 76, 93, 93, 121, 121, 127, 127, 158, 158, 180, 180, 203, 203, 226, 226, 252, 252, 280, 280, 295, 295, 297, 297, 400, 400, 492, 492, 562, 562, 594, 594]}}, "density_of_states": {"bin_width_cm-1": 40, "percent_of_modes": [6, 10, 12, 10, 8, 9, 10, 13, 0, 2, 4, 0, 6, 5, 4, 2, 0]}, "mean_frequency_cm-1": 246, "mean_frequency_by_element_cm-1": {"Ag": 77, "Mn": 292, "F": 276}, "debye_temperature_of_the_mean_frequency_K": 471, "widest_gap_cm-1": 58, "branch_groups": [{"branches": 28, "range_cm-1": [0, 312], "kinetic_energy_percent": {"F": 63, "Ag": 21, "Mn": 15}}, {"branches": 2, "range_cm-1": [370, 423], "kinetic_energy_percent": {"F": 99}}, {"branches": 2, "range_cm-1": [481, 521], "kinetic_energy_percent": {"F": 93}}, {"branches": 4, "range_cm-1": [527, 655], "kinetic_energy_percent": {"F": 62, "Mn": 38}}], "zero_point_energy_meV_per_atom": 45.7, "vibrational_free_energy_meV_per_atom": {"50 K": 45, "100 K": 41, "200 K": 25, "298 K": -1, "600 K": -121, "1000 K": -337}, "vibrational_entropy_J_per_K_mol_atoms": {"50 K": 4.1, "100 K": 10.4, "200 K": 21.2, "298 K": 29.3, "600 K": 45.4, "1000 K": 57.8}, "isochoric_heat_capacity_J_per_K_mol_atoms": {"50 K": 6.2, "100 K": 12.3, "200 K": 18.8, "298 K": 21.5, "600 K": 24.0, "1000 K": 24.6}, "isochoric_specific_heat_at_298_K_J_per_g_K": 0.541, "mean_on_site_force_constant_N_per_m": {"Ag": 57, "Mn": 388, "F": 111}, "rms_displacement_along_one_axis_at_298_K_Å": {"Ag": 0.17, "Mn": 0.096, "F": 0.134}, "rms_displacement_along_one_axis_at_0_K_Å": {"Ag": 0.054, "Mn": 0.042, "F": 0.068}, "rms_displacement_by_axis_at_298_K_Å": {"Ag": {"a": 0.184, "b": 0.172, "c": 0.153}, "Mn": {"a": 0.103, "b": 0.089, "c": 0.094}, "F": {"a": 0.135, "b": 0.133, "c": 0.132}}}, "ground_state": {"method": "r²SCAN+U", "program": "dft", "energy_above_hull_meV_per_atom": 0, "magnetic_order": "ferromagnetic", "kind_of_order_is_decided_in_this_method": false}, "notes_on_the_results": {"notes": ["The zone's boundary is listed only where a wave doubles the cell. The softest mode there has 91% of its kinetic energy on Ag. Ag moves furthest.", "The forces are those of its calculated ferromagnetic order at 0 K.", "The remaining notes are on the crystal's structure and ground state.", "The crystal's relaxation moved far from the starting structure.", "The magnetic order is undecided, since the lowest states are too close to rank with confidence.", "The gap depends on the order: in r²SCAN+U and on the same k-points, another state, with opposed spins and no net moment, has a gap that is 0.19 eV wider."]}, "run_times": {"this_property": ["r²SCAN+U single point, 92 runs (spin-polarised): from 12 s (12 atoms, 192 k-points) to 58 s (24 atoms, 96 k-points) on 16 vCPUs (AMD EPYC), summing to 56 min.", "PBEsol+U single point, 6 runs (12 atoms, spin-polarised): from 7 s (36 k-points, light settings) to 29 s (256 k-points) on 4 vCPUs (AMD EPYC), summing to 90 s.", "PBEsol+U search for the lowest filling of the orbitals, 2 runs (12 atoms, 3×3×3 k-mesh, spin-polarised, light settings): 6 s each on 4 vCPUs (AMD EPYC).", "PBEsol+U relaxation (12 atoms, 120 k-points, spin-polarised, 7 steps): 19 s on 16 vCPUs (AMD EPYC).", "PBEsol+U single point with band energies, 3 runs (12 atoms, 250 k-points, spin-polarised): from 8 s (bands at 27 k-points) to 15 s (bands at 242 k-points) on 16 vCPUs (AMD EPYC), summing to 35 s.", "PBEsol+U DFPT permittivity and Born charges with their ground state (12 atoms, 150 k-points, further k-points of its own for the field's response, spin-polarised): 52 s on 16 vCPUs (AMD EPYC).", "phonopy, phonon spectrum and thermal properties from given force constants (12 atoms): 3 s on 4 vCPUs (AMD EPYC).", "phonopy, phonon density of states from given force constants (12 atoms): 2 s on 4 vCPUs (AMD EPYC).", "phonopy, phonon dispersion from given force constants (12 atoms): 2 s on 4 vCPUs (AMD EPYC).", "Together these used 15 vCPU-hours."]}}